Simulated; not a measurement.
{"formula": "Sr2FeWO6", "space_group": "P-1", "property": "orbital make-up of the electronic states", "method": {"name": "r²SCAN+U (U = 2.5 eV on Fe and 3 eV on W), with Löwdin's projections of the states", "program": "our DFT code", "known_error": "In our tests on eleven compounds of Cr to Ni, VASP's U, which acts on other orbitals than our DFT code's, gave the d states 1 to 9 points more of the valence edge, in one made the lowest empty state another band's, and moved the d states' centre up by up to 0.4 eV and the anion's p down by up to 0.6 in the five where those were compared, while another choice of orbitals often changes a share by 10 to 60% of itself."}, "notes": ["Our DFT code projects the states on free atoms' orbitals, made orthogonal by Löwdin's method, and our own script averages over energy, so counts and shares are approximate.", "A shell's centre is the mean energy of the middle 80% of its filled states, over all its element's atoms, and its marks are the means around their 10% and 90% points. Its count includes its share of the bonds, so a formally empty shell has one too.", "What a shell has below the lowest energy that is counted, as in the 2s bands of N, O and F, is left out, so its count can be short.", "Energies are from the valence-band top, and states are counted down to −12 eV. A shell may have gaps between its marks, so its centre is a mean and needn't be a level. Weight in a distant band can pull a mark far out, and the centre too.", "The U lowers the filled states of the shell that it acts on and raises the empty ones, so these figures depend on its size.", "The shares of the highest filled and the lowest empty state are means over any states that are degenerate with them. Those within 0.3 eV can differ, since a flatter band nearby can outweigh that state.", "The rest of the states lies in shells that aren't named, such as most elements' outer s, or in no orbital, as between the atoms. Most metals' empty p shells aren't projected on, so their neighbours' counts and shares take in part of that weight.", "The empty d shell of Sr is projected on for the shares, and not for the counts.", "The d shell of Sr is wide enough to take in part of the neighbours' states, so its weight in the filled states can be too high.", "These states are calculated without spin–orbit coupling, which would split W 5d.", "The remaining notes are on the crystal's structure and ground state.", "In our tests on oxides, the gap in r²SCAN with a U missed measured ones by 0.5 eV on average, and was about as often too wide as too narrow.", "r²SCAN+U can choose the wrong magnetic order, or give one to a crystal that really has none."], "caution": "The crystal's structure or ground state is in some doubt; see the notes after the results.", "structure": {"cell": {"a": 5.578, "b": 5.662, "c": 9.701, "alpha": 89.45, "beta": 73.37, "gamma": 60.85}, "sites": [["Sr", "2i", 0.2422, 0.3795, 0.1267], ["Sr", "2i", 0.2523, 0.8744, 0.6218], ["Fe", "1a", 0, 0, 0], ["Fe", "1g", 0, 0.5, 0.5], ["W", "2i", 0.4943, 0.7521, 0.2485], ["O", "2i", 0.201, 0.8559, 0.1537], ["O", "2i", 0.2299, 0.3471, 0.6524], ["O", "2i", 0.2408, 0.0931, 0.3791], ["O", "2i", 0.2629, 0.5914, 0.8801], ["O", "2i", 0.3095, 0.583, 0.3807], ["O", "2i", 0.3294, 0.0866, 0.8838]], "relaxed_in": "r²SCAN+U (U = 2.5 eV on Fe and 3 eV on W)", "starting_structure": "a calculated one from the Materials Project"}, "values": {"filled_shells": {"Fe 3d": {"electrons_per_atom": 6.1, "centre_eV": -3.5, "lower_mark_eV": -6.3, "upper_mark_eV": -0.4}, "W 5d": {"electrons_per_atom": 3.0, "centre_eV": -6.01, "lower_mark_eV": -7.0, "upper_mark_eV": -4.3}, "O 2p": {"electrons_per_atom": 5.1, "centre_eV": -4.04, "lower_mark_eV": -6.5, "upper_mark_eV": -2.2}}, "shares_within_0.3_eV_of_the_valence_band_top_percent": {"Fe 3d": 83, "O 2p": 11, "W 5d": 4, "Sr 4d": 1, "the rest": 1}, "shares_within_0.3_eV_of_the_conduction_band_bottom_percent": {"W 5d": 57, "O 2p": 20, "Fe 3d": 13, "Sr 4d": 6, "the rest": 4}, "shares_of_the_highest_filled_state_percent": {"Fe 3d": 84, "O 2p": 12, "W 5d": 3, "the rest": 1}, "shares_of_the_lowest_empty_state_percent": {"W 5d": 60, "Fe 3d": 15, "O 2p": 14, "Sr 4d": 8, "the rest": 4}}, "ground_state": {"method": "r²SCAN+U", "program": "our DFT code", "energy_above_hull_meV_per_atom": 0, "magnetic_order": "antiferromagnetic"}, "notes_on_the_results": {"notes": ["The remaining notes are on the crystal's structure and ground state.", "The crystal's relaxation began in space group P1 with 20 atoms in the primitive cell, and ended within 0.03 Å of the higher symmetry of space group P-1.", "The lowest calculated mixture of competing phases rests on the fitted energy of Fe, with which that metal's compounds are usually off by 0.1 eV for each of its atoms, and seldom by over 0.3. Alloys and other metal-rich compounds of Fe are left out in r²SCAN+U, and one of them might lower the mixture.", "The electrons with a U may settle in several states, and this is the lowest that a search found in this cell."]}, "run_times": {"this_property": ["Our DFT code, r²SCAN+U single point with density of states, 2 runs (40 atoms, 45 k-points, 360-point k-mesh for the density of states, spin-polarised): 12 to 15 min each on 16 vCPUs (AMD EPYC).", "Of these, the runs added for the analysis of the shells (methods run: r²SCAN+U) used 3.9 vCPU-hours.", "Of these, the runs added for the analysis of the band edges (methods run: r²SCAN+U) used 3.2 vCPU-hours.", "A calculation may also rest on runs that weren't added for it."]}}